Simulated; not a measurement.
{"formula": "CuBO2", "space_group": "I-42d", "property": "relaxed structure and formation energy", "method": {"name": "r²SCAN", "program": "dft", "known_error": "On oxides and halides in our tests, it missed measured formation enthalpies by 0.07 eV per atom and volumes by 1% on average. Its competing phases and elements may have used any of our builds. Put on one zero, their energies agreed within 0.13 meV per atom in nine of ten, but about one magnetic run in fifty ended in another state."}, "notes": ["The hull is built from a list of measured and predicted phases of these elements, in the same method. Most of those were relaxed by a learned potential and then loosely by DFT, which in a few left the potential's cell as it was.", "In our tests the cohesive energies of 22 transition metals missed by 0.4 eV per atom on average, and a compound carries its elements' errors in proportion.", "The formation energy is relative to fcc Cu, α-rhombohedral B and O₂ molecules.", "Our list of phases has no other structure of this formula, so none was compared.", "r²SCAN binds monovalent Cu in oxides too weakly against divalent Cu and the metal, by about 0.1 eV for each Cu atom in our test against measurement. So it makes Cu₂O unstable against CuO and Cu, though the real one is stable.", "r²SCAN puts Cu's and Ag's filled d levels too high, so such a compound's gap is typically 0.8 to 1.5 eV too narrow, and can close."], "structure": {"cell": {"a": 4.326, "c": 6.856}, "sites": [["Cu", "4a", 0, 0, 0], ["B", "4b", 0, 0, 0.5], ["O", "8d", 0.3694, 0.25, 0.125]], "relaxed_in": "r²SCAN", "before_relaxation": {"source": "a guess, made by putting other elements into a known structure and scaling its cell", "space_group": "I-42d", "cell": {"a": 4.43, "c": 8.029}, "sites": [["Cu", "4a", 0, 0, 0], ["B", "4b", 0, 0, 0.5], ["O", "8d", 0.3029, 0.25, 0.125]]}}, "values": {"formation_energy_eV_per_atom": -1.598, "energy_above_hull_meV_per_atom": 232, "cohesive_energy_eV_per_atom": 5.54, "band_gap_eV": 1.13, "gap_is_direct": false, "least_direct_gap_eV": 1.28, "density_g_per_cm3": 5.51, "volume_Å3_per_atom": 8.02, "magnetic_order": "none", "dimensions_of_bonding": 3, "is_polar": false, "nearest_neighbours_Å": {"B–O": 1.49, "Cu–O": 2.11}, "neighbours": {"Cu": "4 O at 2.11 Å and 4 Cu at 2.76 Å [4 more O at 2.85 Å]", "B": "4 O at 1.49 Å", "O": "2 B at 1.49 Å (135° apart) and 2 Cu at 2.11 Å"}, "lowest_mixture_of_other_formulas": [{"formula": "CuB2O4", "space_group": "I-42d", "share_of_atoms": 0.875, "formation_energy_eV_per_atom": -2.092, "structure_is_from": "the Materials Project"}, {"formula": "Cu", "share_of_atoms": 0.125}], "energy_above_that_mixture_meV_per_atom": 232}, "notes_on_the_results": {"notes": ["DFT reaches this structure both by itself and after a learned potential has taken the relaxation's first steps. No distortion of lower symmetry was looked for, except any that an order of spins or orbitals brings, so the crystal may be unstable against one.", "Through its 4 O, Cu shares corners with 4 Cu (Cu–O–Cu 82°) and 8 B. Through its 4 O, B shares corners with 8 Cu and 4 B (B–O–B 135°).", "No lower state came from starting with parallel or opposed spins.", "The band gap is indirect, from a point near k = (0.51, 0, 0.01) to Γ. The least direct gap lies at Γ. Here k is in the reciprocal axes of the conventional cell."]}, "run_times": {"relaxation_and_ground_state": ["The learned potential PET-MAD, first guess at the structure, which DFT may not use (8 atoms): 13 s on 4 vCPUs (AMD EPYC).", "r²SCAN single point, 5 runs (8 atoms): from 4 s (5×5×5 k-mesh, light settings) to 11 s (600 k-points) on 4 vCPUs (AMD EPYC), summing to 39 s.", "r²SCAN relaxation, 3 runs (8 atoms): from 4 s (5×5×5 k-mesh, 2 steps) to 8 s (200 k-points, 7 steps) on 4 vCPUs (AMD EPYC), summing to 18 s.", "r²SCAN single point with band energies, 2 runs (8 atoms, 128 k-points): 5 s (bands at 14 k-points) and 7 s (bands at 91 k-points) on 4 vCPUs (AMD EPYC).", "Together these used 5.5 vCPU-minutes."]}}